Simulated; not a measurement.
{"formula": "Nd3TaO7", "space_group": "C222_1", "property": "large polarons", "method": {"name": "r²SCAN, by Fröhlich's model and Feynman's solution of it, from the band masses, the Born charges and the vibrations at Γ", "program": "our DFT code", "known_error": "In our tests on six simple semiconductors and halides, the electrons' coupling lay within 20% of the value that follows from measurements in five (listed by Devreese, arXiv:cond-mat/0004497) and was half of it in CuCl (whose measured phonon we took from memory), and holes, edges of d or f bands and compounds of Pb, Bi or Po weren't tested; none of those tests used our PAW files with 4f in the core."}, "notes": ["Spin–orbit coupling is left out. Where an edge is made of the levels of Ta, other than s levels, it can change that carrier's mass severalfold, and the other values change with the mass.", "With 4f held in the core, the band edges are those of the other electrons, and the real crystal may have a 4f level between them.", "Masses are in electron masses, at the polar phonons' energy from each band edge, and α is the Fröhlich coupling. The model leaves out short-range forces, which can trap a carrier whatever its α.", "Here k is in the reciprocal vectors of the cell that is given.", "The remaining notes are on the crystal's structure and ground state.", "Nd is calculated as trivalent, with its 4f electrons held in the core, so their moment and levels are left out. Its PAW file is pslibrary's, regenerated with an added f projector that was set by agreement with VASP.", "The gap in r²SCAN is usually too narrow, but the 4f levels that are left out, above all Pr's and Tb's, can really lie inside a wide gap, and make the real one narrower still.", "With spin–orbit coupling a gap in r²SCAN is usually too narrow, so it needn't be nearer the real one than the gap without.", "The ground state's values with spin–orbit coupling are our DFT code's without it, plus the changes that VASP finds in r²SCAN, since our DFT code can't add it with our PAW files that hold 4f electrons in the core."], "caution": "The crystal's structure or ground state is in some doubt; see the notes after the results.", "values": {"electron_frohlich_coupling": 3.29, "electron_polaron_binding_meV": 236, "electron_polaron_mass_m_e": null, "hole_frohlich_coupling": 4.18, "hole_polaron_binding_meV": 304, "hole_polaron_mass_m_e": 6.8, "mean_longitudinal_polar_phonon_meV": 68}, "structure": {"cell": {"a": 7.766, "b": 10.863, "c": 7.665}, "sites": [["Nd", "4a", -0.0335, 0, 0], ["Nd", "8c", 0.2326, 0.2689, 0.2588], ["Ta", "4a", 0.4985, 0, 0], ["O", "4b", 0, 0.1368, 0.25], ["O", "4b", 0, 0.442, 0.25], ["O", "4b", 0, 0.8704, 0.25], ["O", "8c", 0.1735, 0.3744, 0.5396], ["O", "8c", 0.1988, 0.3796, 0.9778]], "relaxed_in": "r²SCAN", "starting_structure": "a measured one from the Crystallography Open Database"}, "ground_state": {"method": "r²SCAN", "program": "our DFT code", "energy_above_hull_meV_per_atom": 0, "magnetic_order_without_4f_moments": "none"}, "notes_on_the_results": {"notes": ["ε∞ is 4.34 and ε₀ is 24.3, and 1/ε∞ − 1/ε₀, as a mean over directions, is 0.189. The longitudinal polar modes that screen most lie between 50 and 86 meV.", "Electrons, at Γ: the conductivity mass is 1.6, and α uses ⟨√m⟩² = 1.5. Summed over the polar modes, α is 3.29, and with a mean phonon of 68 meV the length √(ħ/2mω) is 6.1 Å. The polaron is bound by 236 meV, and its mass is 3.8. With the band's anisotropy, the coupling adds to the polaron's mass, to first order, as α = 4.11 would in a round band. By direction and band, the masses run from about 0.73 to 8.9 or more, so one mass stands for them only roughly. The band is no ellipsoid, and by a rough estimate its warping could change the polaron's mass by over a fifth. So the polaron's mass counts as no value.", "Holes, at the zone-boundary point k = (0, 1, 0): the conductivity mass is 2.1, and α uses ⟨√m⟩² = 2.4. Summed over the polar modes, α is 4.18, and with a mean phonon of 68 meV the length √(ħ/2mω) is 4.9 Å. The polaron is bound by 304 meV, and its mass is 6.8. With the band's anisotropy, the coupling adds to the polaron's mass, to first order, as α = 4.90 would in a round band. By direction and band, the masses run from about 1.1 to 4.5 or more, so one mass stands for them only roughly. So heavy a carrier, with so short a length, may really be a small polaron, which this model doesn't describe.", "Each band within 0.12 eV of an edge is calculated out to 0.4 Å⁻¹ from it, and interpolated smoothly between the calculated directions. The conductivity mass is from the carriers' mean squared speed in those bands, by Boltzmann's weights. Their kT is set to two fifths of the phonons' energy, so that a parabolic band's current would be carried at that energy.", "For the coupling and the range of masses, a band is taken as a parabola in each direction, which understates α and the polaron's mass where it flattens further out. Where it doesn't reach the phonons' energy, the parabola is fitted where it comes nearest to that, and is rough. In the coupling, a split-off band counts by its Boltzmann factor at 300 K, or is left out if it's over 0.04 eV away and flat in some direction. A polaron's mass is the conductivity mass times the factor that Feynman's whole solution gives for the ellipsoid that best fits its band.", "The remaining notes are on the crystal's structure and ground state.", "The ground state's band edges weren't searched for again with spin–orbit coupling, so its gap with that may be too wide."]}, "run_times": {"this_property": ["Our DFT code, r²SCAN DFPT Γ-point phonons, permittivity and Born charges with their ground state (22 atoms, 36 k-points, 144-point k-mesh for the field's response in a reduced basis): 1.9 min on one H100 GPU.", "Our DFT code, r²SCAN single point with band energies, 2 runs (22 atoms, 36 k-points, bands at 56 k-points): 13 to 47 s each on 16 vCPUs.", "Our DFT code, r²SCAN single point with band energies, 4 runs (22 atoms, 36 k-points): from 29 s (bands at 5 k-points) to 35 s (bands at 10 k-points) on 4 vCPUs (Intel Xeon), summing to 2.1 min.", "Our DFT code, r²SCAN single point with band energies (22 atoms, 36 k-points, bands at 169 k-points): 78 s on 16 vCPUs (Intel Xeon).", "Together these used 45 vCPU-minutes and 1.9 min of an H100."]}}